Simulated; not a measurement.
{"formula": "Ti2Zn", "space_group": "Cmcm", "property": "orbital make-up of the electronic states", "method": {"name": "r²SCAN, with Löwdin's projections of the states", "program": "our DFT code", "known_error": "In our tests on 61 crystals, our DFT code and VASP agreed within 0.05 eV on a centre and 1 point on a share nine times in ten, but another choice of orbitals often changes a share by 10 to 60% of itself, and typically moves a centre by 0.1 eV, or by 0.3 for an early metal's d and 0.7 for a metal's p."}, "notes": ["Our DFT code projects the states on free atoms' orbitals, made orthogonal by Löwdin's method, and our own script averages over energy, so counts and shares are approximate.", "A shell's centre is the mean energy of the middle 80% of its filled states, over all its element's atoms, and its marks are the means around their 10% and 90% points. Its count includes its share of the bonds, so a formally empty shell has one too.", "In our tests against measurement (in arXiv:1505.05245 and arXiv:2007.11150), r²SCAN put the d states of Zn and Cd 1.6 to 3.2 eV too high.", "Energies are from the Fermi level, and states are counted down to −17 eV. A shell may have gaps between its marks, so its centre is a mean and needn't be a level. Weight in a distant band can pull a mark far out, and the centre too.", "Densities of states are of both spins, and are converged to about 5%, except beside narrow peaks and in dips. Those at the Fermi level are averaged over about 0.1 eV, so beside a steep edge they take in its tail.", "The rest of the states lies in shells that aren't named, such as most elements' outer s, or in no orbital, as between the atoms. Most metals' empty p shells aren't projected on, so their neighbours' counts and shares take in part of that weight.", "The remaining notes are on the crystal's structure and ground state.", "r²SCAN can give a metal moments that are too large, or that the real one lacks, and can choose the wrong order."], "caution": "The crystal's structure or ground state is in some doubt; see the notes after the results.", "values": {"filled_shells": {"Ti 3d": {"electrons_per_atom": 3.1, "centre_eV": -1.23, "lower_mark_eV": -3.4, "upper_mark_eV": -0.3}, "Zn 3d": {"electrons_per_atom": 9.9, "centre_eV": -7.18, "lower_mark_eV": -7.3, "upper_mark_eV": -7.0}}, "states_at_the_fermi_level_per_eV_per_atom": 0.77, "mean_states_per_eV_per_atom_in_ranges_from_the_fermi_level": {"−1.5 to 0 eV": 1.08, "−0.3 to 0 eV": 1.03, "0 to 0.3 eV": 0.74, "0 to 1.5 eV": 1.06}, "shares_at_the_fermi_level_percent": {"Ti 3d": 81, "Zn 3d": 1, "the rest": 18}, "states_at_the_fermi_level_per_eV_per_atom_of_its_element": {"Ti 3d": 0.94, "Zn 3d": 0.018}}, "structure": {"cell": {"a": 3.245, "b": 13.608, "c": 4.371}, "sites": [["Ti", "4c", 0, 0.0818, 0.25], ["Ti", "4c", 0, 0.7577, 0.25], ["Zn", "4c", 0, 0.4163, 0.25]], "relaxed_in": "r²SCAN", "starting_structure": "a calculated one from the Open Quantum Materials Database"}, "ground_state": {"method": "r²SCAN", "program": "our DFT code", "energy_above_hull_meV_per_atom": 50, "magnetic_order": "ferromagnetic"}, "notes_on_the_results": {"notes": ["Within 1.5 eV of the Fermi level the density of states, per eV and atom and averaged over about 0.1 eV, is highest (1.48) at −0.75 eV. It stays above half of that from −1.88 to +0.03 eV, which reaches beyond those 1.5 eV. Within 1.5 eV of the Fermi level it is lowest (0.73) at +0.10 eV.", "The remaining notes are on the crystal's structure and ground state.", "The crystal lies 50 meV per atom above another structure of this formula, one from the Materials Project in space group I4/mmm."]}, "run_times": {"this_property": ["Our DFT code, r²SCAN single point with density of states (6 atoms, 968 k-points, 6,615-point k-mesh for the density of states, spin-polarised): 85 s on 16 vCPUs (Intel Xeon)."]}}